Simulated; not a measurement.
{"formula": "Ba2SrMg3", "space_group": "P4/mmm", "property": "Bader charges", "method": {"name": "r²SCAN, with Bader's analysis of the density", "program": "our DFT code", "known_error": "In our tests on over 100 crystals, our DFT code's and VASP's mean charges of an element differed by 0.01 e in the median, and by about 0.3 e at most, in perchlorates, where our DFT code's match a calculation with all the electrons."}, "notes": ["Sites are numbered by element in the order of the structure's list, and are given only where an element's atoms differ by 0.05 e or more.", "A Bader charge is not an oxidation state: in a salt it's usually smaller, and in an alloy it also counts how the atoms share the space.", "Our own script averages the atoms' charges, and gives any maximum of the density on a bond between two like atoms of a non-metal or metalloid to those atoms.", "Electrons between the atoms, as in an electride, count as an atom's unless the density has a maximum there."], "structure": {"cell": {"a": 4.313, "c": 12.978}, "sites": [["Ba", "2g", 0, 0, 0.3273], ["Sr", "1a", 0, 0, 0], ["Mg", "1d", 0.5, 0.5, 0.5], ["Mg", "2h", 0.5, 0.5, 0.152]], "relaxed_in": "r²SCAN", "starting_structure": "a calculated one from the Alexandria database"}, "values": {"mean_charges_e": {"Ba": 0.9, "Sr": 1.13, "Mg": -0.98}, "charges_of_unlike_sites_e": {"Mg1": -0.89, "Mg2": -1.02}, "mean_basin_volumes_Å3": {"Ba": 36.5, "Sr": 26.1, "Mg": 47.4}}, "ground_state": {"method": "r²SCAN", "program": "our DFT code", "energy_above_hull_meV_per_atom": 34, "magnetic_order": "none"}, "run_times": {"this_property": ["Our DFT code, r²SCAN single point with Bader charges (6 atoms, 384 k-points): 12 s on 4 vCPUs (AMD EPYC)."]}}